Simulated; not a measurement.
{"step": "W(CH3)3(CH)* → W(CH3)2(CH)* + CH3*", "face": "W(110)", "about": "Part of a network of reactions for the thermal atomic layer deposition of W on itself. The slab was cut from the crystal at rev-vdW-DF2's lattice (a = 3.172 Å), and is 6.7 Å thick, with its lowest 50% of atoms held. In rev-vdW-DF2's tests of this slab with Cl, CO and an adatom, a finer k-mesh than the energies' moved an energy of adsorption by up to 0.04 eV (2.1%), a wider cell (where the site was the same) by 0.010 eV (0.5%), and more held layers by 0.02 eV (0.8%), where the percentages are of those energies' mean size.", "method": "Plane-wave PAW DFT in our DFT code. rev-vdW-DF2 made the structures and vibrations, from starts that learned potentials proposed, and r²SCAN+rVV10, optB88-vdW and RPBE are single points on those structures. optB88-vdW is close kin to rev-vdW-DF2, so their agreement shows little, and RPBE has no dispersion, so it binds large fragments too weakly. A star marks what is adsorbed. Each fragment is alone in its cell on a clean face, where a film that grows is crowded and rough. Energies are electronic, with no zero-point energy unless they say so. The slab is W64, with its lowest 32 atoms held, in a cell of 1.14 nm² by 25 Å, with a dipole correction. Its k-mesh is 3×3 for structures and 3×3 for energies, which are extrapolated from a Gaussian smearing of 0.2 eV. Each energy had a search for lower electronic states. rev-vdW-DF2's also tested for a magnet, and the other methods have spin only where it found one. Wavenumbers are with the slab held still, so by the reduced mass the stretch of a bond to one of its atoms is too low, by up to about half where that atom is much the lighter. Reactants and products are each at their lowest found, and apart, from runs that aren't among those timed here. Atoms count as bonded within 1.22 times the sum of their covalent radii plus 0.1 Å, and hollows of different stacking aren't told apart.", "search": "The learned potential PET-MAD began 18 scans and 40 guesses with the bonds half made, and refined the lowest, which it also tried at 24 other places. Another learned potential climbed from 32 copies of the lowest tops. DFT tried 2 of the lowest paths, and a lower one may exist. Moves between sites and conformers are taken to be faster than the step. One calculator jumped between all these structures, which is the likely cause of any warning on its trajectory's energy.", "known_errors": ["Against 15 barriers of small molecules on Ru, Rh, Ir and NiAl, derived from measurements (three are those of functionals that match molecular beams, one of them RPBE), the mean absolute error was 0.41 eV (46% of the mean size) in rev-vdW-DF2, 0.50 (55%) in r²SCAN+rVV10, 0.35 (39%) in optB88-vdW and 0.16 (18%) in RPBE. On average rev-vdW-DF2 put the 7 from the gas 0.56 eV (77%) too low, the 5 splittings on the surface 0.29 eV (31%) too low and the 3 recombinations 0.28 eV (22%) too high. In rev-vdW-DF2, 29 differences between them of over 0.2 eV (0.87 on average) were 58% off, and 86% had the right sign. So rev-vdW-DF2 missed our pass mark (0.2 eV and 25%, with differences under 50% off and 85% right in sign). RPBE met it. Trends between faces are barely tested. No measured case had a halogen, a precursor or a large ligand, or was on Mo or a silicide.", "In all 26 whole reactions that were checked against tabulated enthalpies (of metal halides, carbonyls and RuO₄), all four methods put the way from the gaseous precursor to the film too far uphill, by a mean 1.6 to 1.9 eV a molecule (47% to 57% of the mean size). Their spread doesn't show this error, and how it's shared among the steps is unknown.", "A random 162 steps were searched again on PET-MAD alone, about three times as hard and from another seed. In rev-vdW-DF2 its top was over 0.1 eV lower (about 14% of a typical barrier) in 24, and that much higher in 11. Only 10 of the lower ones were converged saddles that lead to the products, and those were at most 0.5 eV lower.", "As a test of the program alone, VASP made r²SCAN+rVV10 single points on the same structures for 1099 steps of smaller fragments without spin. Its barriers differed from our DFT code's by a mean 0.004 eV (0.6% of their mean size), and by at most 0.03."], "outcome": "The top is a saddle that was converged on DFT's forces, with a negative curvature along its mode. DFT relaxations from its two sides gave the structures before and after it. Those could stop at 0.05 eV/Å, so either may be a shelf and no true minimum.", "top_above_the_reactants_eV": {"rev-vdW-DF2": 0.18, "r²SCAN+rVV10": 0.21, "optB88-vdW": 0.19, "RPBE": 0.23, "range": "0.05 eV, 25% of their mean size (0.03 eV without RPBE)"}, "reaction_energy_eV": {"rev-vdW-DF2": -0.74, "r²SCAN+rVV10": -0.81, "optB88-vdW": -0.71, "RPBE": -0.71, "range": "0.10 eV, 13% of their mean size (0.10 eV without RPBE)", "signs": "agree"}, "rates": {"about": "By transition-state theory, at kT/h over the highest in free energy of the top and the two sides, with no tunnelling, diffusion or count of equivalent paths. Where two fragments meet, a constant is per site, and is to be multiplied by both coverages. The adsorbate's atoms vibrate harmonically on a rigid slab, with imaginary modes and those under 50 cm⁻¹ raised to that, which understates the entropy of what is loosely bound.", "°C": [200, 300, 400], "forward": {"rev-vdW-DF2_zero_point_change_to_the_top_eV": -0.02, "rev-vdW-DF2_prefactor_over_the_top_at_300_°C_per_s": "8.3e+12", "log10_rate_constant_per_s": {"rev-vdW-DF2": [11.2, 11.5, 11.8], "r²SCAN+rVV10": [10.9, 11.3, 11.5], "optB88-vdW": [11.1, 11.4, 11.7], "RPBE": [10.7, 11.1, 11.4], "range": [0.5, 0.4, 0.4], "range_without_RPBE": [0.3, 0.2, 0.3]}}, "backward": {"rev-vdW-DF2_zero_point_change_to_the_top_eV": 0.03, "rev-vdW-DF2_prefactor_over_the_top_at_300_°C_per_s": "3.2e+12", "log10_rate_constant_per_s": {"rev-vdW-DF2": [2.4, 4.2, 5.4], "r²SCAN+rVV10": [1.4, 3.4, 4.7], "optB88-vdW": [2.7, 4.4, 5.6], "RPBE": [2.2, 4.0, 5.3], "range": [1.3, 1.0, 0.9], "range_without_RPBE": [1.3, 1.0, 0.9]}}}, "in_rev-vdW-DF2": {"apart": {"W(CH3)3(CH)*": "W to 4 W; C to 1 W (×2); H to 1 W (×2); C to 3 W", "W(CH3)2(CH)*": "W to 4 W; C to 1 W; H to 1 W; C to 3 W", "CH3*": "C to 3 W"}, "along_the_path": {"before": {"eV_against_the_top_on_the_structures_mesh": -0.15, "parting_W1–C10_Å": 2.42, "bonded": "W to 4 W; C to 1 W; H to 1 W (×2); C to 2 W; C to 3 W"}, "top": {"eV_against_the_top_on_the_structures_mesh": 0.0, "parting_W1–C10_Å": 2.98, "bonded": "W to 4 W; C to 1 W; H to 1 W (×2); C to 2 W; C to 3 W"}, "after": {"eV_against_the_top_on_the_structures_mesh": -0.49, "parting_W1–C10_Å": 3.63, "bonded": "W to 4 W; C to 1 W; H to 1 W; C to 3 W (×2)"}}, "at_the_top": {"bonds_to_the_slab_Å": {"W1–W(s)": [2.59, 2.62, 2.96, 2.96], "C2–W(s)": [2.43], "H3–W(s)": [2.04], "C10–W(s)": [2.36, 2.38], "H13–W(s)": [2.03], "C14–W(s)": [2.18, 2.22, 2.26]}, "own_bonds_Å": {"W1–C2": 2.18, "C2–H3": 1.16, "W1–C6": 2.18, "C10–H13": 1.16, "W1–C14": 2.1}, "bader_charge_e": -1.38, "bader_charges_e": {"W1": 1.09, "C2": -0.49, "C6": -0.42, "C10": -0.47, "C14": -1.16}, "work_function_eV": {"clean": 5.02, "with_it": 4.46}, "d_band_centre_of_the_bonded_atoms_when_clean_eV": 0.0, "largest_move_of_a_slab_atom_Å": 0.17, "wavenumbers_cm-1": "162i 63 75 113 122 134 154 193 206 266 302 354 372 393 432 464 474 495 541 556 571 595 620 665 672 719 1142 1214 1230 1276 1320 1375 1382 1413 1430 2298 2377 2809 2852 2892 2900 2913 2963 2980 2992", "structure_Å": "W1 0.00 0.00 2.03; C2 1.70 -1.24 2.59; H3 2.55 -1.80 2.03; H4 1.28 -2.06 3.20; H5 2.28 -0.55 3.23; C6 -0.29 0.35 4.16; H7 -1.11 1.08 4.28; H8 0.60 0.75 4.68; H9 -0.59 -0.58 4.67; C10 0.90 2.83 1.98; H11 0.34 2.35 2.80; H12 1.91 3.03 2.38; H13 0.38 3.86 2.04; C14 -2.00 -0.32 1.46; H15 -2.66 -0.66 2.29; W(s) -1.75 1.32 0.05; W(s) -0.77 -1.40 -0.04; W(s) 1.04 1.39 0.11; W(s) 1.93 -1.25 0.17; W(s) 0.09 3.94 0.03; W(s) -3.51 -1.25 0.07"}}, "run_times": ["a search for a fragment's poses with the learned potential PET-MAD (79 atoms): 1,178 s on 16 vCPUs (Intel Xeon).", "a search for a step's saddles with the learned potential PET-MAD (79 atoms): 1,864 s on 16 vCPUs (Intel Xeon).", "rev-vdW-DF2 search for a saddle and its ends in our DFT code, with the learned potential PET-MAD choosing the steps (79 atoms): 1,470 s on 16 vCPUs (Intel Xeon).", "rev-vdW-DF2 relaxation of a slab in our DFT code (64 atoms): 78 s on 16 vCPUs (Intel Xeon).", "rev-vdW-DF2 single point on a slab in our DFT code, with a search for lower electronic states, 3 runs (64 to 79 atoms): 122 to 474 s each on 16 vCPUs (AMD EPYC, Intel Xeon).", "r²SCAN+rVV10 single point on a slab in our DFT code, with a search for lower electronic states, 2 runs (64 to 79 atoms): 151 to 261 s each on 16 vCPUs (AMD EPYC, Intel Xeon).", "optB88-vdW single point on a slab in our DFT code, with a search for lower electronic states, 2 runs (64 to 79 atoms): 45 to 178 s each on 16 vCPUs (AMD EPYC, Intel Xeon).", "RPBE single point on a slab in our DFT code, with a search for lower electronic states, 2 runs (64 to 79 atoms): 29 to 168 s each on 16 vCPUs (AMD EPYC, Intel Xeon).", "searches for saddles and their ends with a learned potential, and not DFT (79 atoms): 20 s on one shared H100.", "rev-vdW-DF2 force constants of an adsorbate by finite differences in our DFT code, 3 runs (79 atoms): 759 to 1,112 s each on 16 vCPUs (AMD EPYC)."]}